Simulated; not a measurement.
{"formula": "V2NiPd8", "space_group": "C2/m", "property": "magnetocrystalline anisotropy and orbital moments", "method": {"name": "r²SCAN with spin–orbit coupling, in the projected form, by second variation, summed by tetrahedra, without the spins' canting", "program": "dft", "known_error": "On 20 ferromagnetic metals in our tests, given their measured structures and orders, it had the measured easy direction for 16 and the anisotropy constant within a factor of two for 10, but another order can reverse its sign. r²SCAN has no unique form for spins that can tilt. On 60 random magnets with small cells, in the DFT code but with smearing, older PAW data and coarser k-meshes, the spin–orbit part in its multicollinear form, which we trust less, differed from the projected form's by a median of 21%, and had the other sign for 6."}, "notes": ["In the calculated order, spins are parallel out to 2.85 Å, and opposed in all of the Ni–V pairs at 3.83 Å and in none of the Ni–Ni pairs at 3.91 Å. The real crystal's pattern can be another.", "Spin–orbit coupling is added to the collinear state by second variation. In r²SCAN the spin moments within atomic spheres are V 1.58, Ni −1.05, Pd2 −0.09, Pd4 −0.08 μB. The magnetic atoms are taken to be those of V and Ni.", "The anisotropy is for 0 K, and includes the dipolar energy. We haven't tested the orbital moments against measurements.", "An element's sites are numbered as they come in the structure.", "The remaining notes are on the crystal's structure and ground state.", "r²SCAN can give a metal moments that are too large, or that the real one lacks, and can choose the wrong order."], "caution": "Some of these results are doubtful; see the notes after them.", "structure": {"cell": {"a": 13.768, "b": 3.91, "c": 6.102, "beta": 105.75}, "sites": [["V", "4i", 0.2759, 0, 0.3551], ["Ni", "2a", 0, 0, 0], ["Pd", "4i", 0.0971, 0, 0.4566], ["Pd", "4i", 0.1791, 0, 0.9165], ["Pd", "4i", 0.3567, 0, 0.8033], ["Pd", "4i", 0.4554, 0, 0.2663]], "relaxed_in": "r²SCAN", "starting_structure": "a calculated one from the Alexandria database"}, "values": {"anisotropy_constant_MJ_per_m3": 0.12, "anisotropy_energy_meV_per_magnetic_atom": 0.04, "easy_axis": "[−0.24 0 1]", "hard_axis": "b", "direction_is_clear_of_the_k_point_error": true, "spin_magnetisation_T": 0.18, "orbital_moments_μB": {"spins along [−0.24 0 1]": {"V": 0.025, "Ni": 0.066, "Pd2": 0.015, "Pd4": 0.007}, "spins along [0.62 0 1]": {"V": 0.014, "Ni": 0.082, "Pd2": 0.017, "Pd4": 0.015}}}, "ground_state": {"method": "r²SCAN", "program": "dft", "energy_above_hull_meV_per_atom": 53, "magnetic_order": "ferrimagnetic"}, "notes_on_the_results": {"notes": ["The easiest direction is [−0.24 0 1]. Spins along [0.62 0 1] cost 0.0398 meV per magnetic atom more, and along b, the hardest, 0.1303. The barrier between the first two is K = 0.121 MJ/m³, to within about 0.049 from the k-points and how they are summed.", "In meV per magnetic atom, the energy along [0.62 0 1] less that along [−0.24 0 1] is made of +0.0064 from spin–orbit coupling in second variation with smearing, +0.0218 from removing the smearing and +0.0116 from the dipolar fields between the atoms (without a sample's shape). Half the change in each element's spin–orbit energy is V −0.0318, Ni −0.0257, Pd +0.0618. That splits what two elements cause together equally between them, and would add up to the first part if second order were exact. The shares leave out what removing the smearing adds, so they are at best a rough guide to which element causes the anisotropy.", "Orbital moments are means over a site's atoms, projected on orthogonalised (Löwdin) atomic orbitals, in second variation, and positive where parallel to the atom's spin.", "The anisotropy field 2|K|/M would be 1.73 T and the hardness 2.21, but no field, magnetic hardness or energy product is given as a value where μ₀M is under 0.2 T.", "The elements' parts nearly cancel, so second variation may be far off a self-consistent result.", "The dipolar part is summed over the spin density of the run without spin–orbit coupling. It leaves out each atom's field on itself, taking an atom to be all the points that lie nearest to it. With touching spheres as the atoms, it would be +0.0122 meV per magnetic atom, in place of +0.0116.", "In its projected form, r²SCAN sees the spin density only along the direction that is being tested, so a tilt of the spins away from that direction has no exchange field. Symmetry lets the spins cant when they lie along some of these directions. The projected form leaves out the energy of that canting, which can exceed the whole anisotropy, and reverse its sign.", "The finest k-mesh has 2,160 points. The directions' energies are summed on it by tetrahedra, which have no smearing but converge more slowly with the k-mesh. The density, the spin and orbital moments and the elements' shares have a Gaussian smearing of 0.1 eV. The PAW data and the cutoff, of 528 eV, are the defaults of the DFT code."]}, "run_times": {"this_property": ["r²SCAN single point (11 atoms, 270 k-points, spin-polarised): 55 s on 8 vCPUs (Intel Xeon).", "NumPy and SciPy, dipolar sum over the spin density: 6 s on 8 vCPUs (Intel Xeon).", "r²SCAN single point with force-theorem magnetic anisotropy, continued from the converged state (11 atoms, 270 k-points, 2,160-point k-mesh for the non-self-consistent bands, spin-polarised): 6.9 min on 8 vCPUs (Intel Xeon).", "Together these used 64 vCPU-minutes."]}}